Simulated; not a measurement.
{"formula": "Nd2AlO3N", "space_group": "I4mm", "property": "refractive index and optical absorption", "method": {"name": "r²SCAN by independent particles, moved to HSE06's gap, without excitons, local fields, phonons or spin–orbit coupling", "program": "our DFT code"}, "notes": ["The 4f electrons of Nd are held in the core, so every transition from or to them is missing, and the real crystal can absorb light below these onsets.", "The onsets share the error of HSE06's gap. In our tests on six semiconductors with 4f electrons in the core, HSE06's gap was narrower than the measured one, mostly an edge of absorption, by 0.35 eV on average and by up to 0.6.", "Coordinates of k are in the reciprocal axes of the conventional cell.", "The remaining notes are on the crystal's structure and ground state.", "Nd is calculated as trivalent, with its 4f electrons held in the core, so their moment and levels are left out. Its PAW file is pslibrary's, regenerated with an added f projector that was set by agreement with VASP.", "The gap in r²SCAN is typically 20 to 30% too narrow, by our tests."], "caution": "Some of these results are doubtful; see the notes after them.", "structure": {"cell": {"a": 3.711, "c": 12.541}, "sites": [["Nd", "2a", 0, 0, 0], ["Nd", "2a", 0, 0, 0.2881], ["Al", "2a", 0, 0, 0.6504], ["O", "2a", 0, 0, 0.4788], ["O", "4b", 0, 0.5, 0.1382], ["N", "2a", 0, 0, 0.811]], "relaxed_in": "r²SCAN", "starting_structure": "a measured one from the Crystallography Open Database"}, "values": {"refractive_index_at_long_wavelengths": 2.26, "electronic_permittivity": 5.09, "refractive_index_at_589_nm": 2.41, "refractive_index_at_589_nm_by_polarisation": {"across c": 2.45, "along c": 2.32}, "birefringence_at_long_wavelengths": 0.009, "birefringence_at_589_nm": 0.137, "abbe_number": null, "onset_of_direct_absorption_at_1_per_μm_eV": 2.13, "onset_above_band_gap_eV": 0.1, "onset_of_direct_absorption_at_10_per_μm_eV": 4.75, "direct_absorption_at_589_nm_per_μm": 0.68, "efficiency_of_an_ideal_solar_cell_0.5_μm_thick_by_direct_absorption_percent": 17.4}, "ground_state": {"method": "r²SCAN", "program": "our DFT code", "energy_above_hull_meV_per_atom": 22, "magnetic_order_without_4f_moments": "none"}, "notes_on_the_results": {"notes": ["Every transition is moved up by 0.65 eV, which makes the least direct gap 2.08 eV, as in HSE06. The band gap in HSE06 is 2.03 eV, and without phonons nothing is absorbed between the two.", "The transition across r²SCAN's least direct gap, at the zone-boundary point k = (0, 0, 1), is allowed: its Kane energy 2|p|²/m is 1.18 eV, as a mean over polarisations (1.8 across c and 0.00 along c). That is summed over the 2 transitions within about 0.03 eV of the lowest.", "Some polarisation reaches 1 per μm at 2.11 eV, and at 3.60 eV all of them do, a spread of 1.50 eV. By axis, it is first reached at 2.11 eV across c and 3.60 eV along c.", "Up to 9 eV, the mean ε₂, smoothed, has peaks of 5.1 at 6.3 eV and 7.7 at 8.0 eV.", "Light of 589 nm lies above the direct gap, so the index there is the real part of a complex one, which we haven't tested and which can change fast with the wavelength. The mean index rises by 0.0272 from 656 to 486 nm, for an Abbe number of 51.8, which doesn't count, since the crystal absorbs at or near those wavelengths.", "Sunlight (AM1.5G) offers 14.0 mA/cm² above the band gap of 2.03 eV, of which a film 500 nm thick on a mirror, with no reflection at its front, absorbs 11.0 by direct transitions. With only the radiative loss of a perfect absorber with that gap, a film's efficiency would be 17.4%."], "on_the_method": {"known_error": "We have no test with 4f electrons held in the core, and in our tests on 54 other crystals with direct gaps over 1.2 eV, it missed the refractive index measured below the gap by 3% on average."}}, "run_times": {"this_property": ["Our DFT code, HSE06 single point with band energies (7 atoms, 243 k-points, bands at 3 k-points): 54 s on 16 vCPUs (AMD EPYC).", "Our DFT code, r²SCAN single point with independent-particle optics, 2 runs (7 atoms, 243 k-points): 8 s (1 k-point for the optics, 20 empty bands) and 51 s (31 empty bands) on 4 vCPUs (AMD EPYC).", "Together these used 18 vCPU-minutes."]}}